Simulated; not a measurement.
{"formula": "C14H10CoN6O4", "space_group": "Cc", "property": "effective masses", "method": {"name": "r²SCAN+rVV10 without spin–orbit coupling or phonons, as the bare bands' conductivity masses, averaged over each edge's carriers at 300 K", "program": "The DFT code and BoltzTraP2 26.3.1"}, "notes": ["A carrier's mass is the harmonic mean over directions.", "The distance to the next band is the least at one k-point, among the states within 0.1 eV of the edge.", "The moments are held in their order, which a real crystal may have lost at 300 K. Another order, even of nearly the same energy, can halve or double a heavy mass.", "Values are capped at 50 mₑ. A heavier mass is only rough, and the interpolation's noise can make it far too light.", "Coordinates of k are in the reciprocal axes of the conventional cell.", "The remaining notes are on the crystal's structure and ground state.", "Without a U, the gap in r²SCAN+rVV10 of a compound with moments on an open d shell can be several times too narrow.", "r²SCAN+rVV10 can choose the wrong magnetic order, or give one to a crystal that really has none."], "caution": "Some of these results are doubtful; see the notes after them.", "values": {"electron_mass_mₑ": "over 50", "electron_masses_by_direction_mₑ": {"at 22° from c": "over 50", "at 4° from [101]": "over 50", "along b": "over 50"}, "electron_density_of_states_mass_mₑ": 20, "effective_density_of_conduction_states_at_300_K_per_cm3": 2.2e+21, "conduction_bottom_at": "zone-boundary point k = (0.5, 0.5, −0.5)", "distance_to_the_next_conduction_band_of_its_spin_eV": 0.59, "hole_mass_mₑ": "over 50", "hole_masses_by_direction_mₑ": {"at 4° from a": "over 50", "along b": "over 50", "at 4° from the normal to the ab plane": "over 50"}, "hole_density_of_states_mass_mₑ": 26, "effective_density_of_valence_states_at_300_K_per_cm3": 3.2e+21, "valence_top_at": "zone-boundary point k = (0.5, 0.5, −0.5)", "distance_to_the_next_valence_band_of_its_spin_eV": 0.01}, "structure": {"cell": {"a": 14.341, "b": 12.192, "c": 9.085, "beta": 108.8}, "sites": [["Co", "4a", -0.0012, 0.1268, -0.0009], ["C", "4a", 0.0039, 0.3981, 0.1941], ["C", "4a", 0.0419, 0.0397, 0.3075], ["C", "4a", 0.0841, 0.2451, 0.6833], ["C", "4a", 0.1245, 0.2972, 0.5836], ["C", "4a", 0.1321, 0.2595, 0.8426], ["C", "4a", 0.2095, 0.3633, 0.6383], ["C", "4a", 0.218, 0.3237, 0.8963], ["C", "4a", 0.2581, 0.3778, 0.7951], ["C", "4a", 0.3194, 0.014, 0.0887], ["C", "4a", 0.3309, 0.0905, 0.5336], ["C", "4a", 0.4021, 0.0579, 0.197], ["C", "4a", 0.4207, 0.1476, 0.5852], ["C", "4a", 0.4483, 0.4814, 0.2056], ["C", "4a", 0.4925, -0.0009, 0.7492], ["O", "4a", 0.0772, 0.0096, 0.4454], ["O", "4a", 0.0757, 0.1136, 0.241], ["O", "4a", 0.4116, 0.4886, 0.5678], ["O", "4a", 0.4152, 0.4057, 0.2701], ["N", "4a", 0.1111, 0.2227, 0.9713], ["N", "4a", 0.1781, 0.2589, 0.0962], ["N", "4a", 0.2424, 0.3191, 0.054], ["N", "4a", 0.27, 0.1593, 0.4276], ["N", "4a", 0.3159, 0.2512, 0.4139], ["N", "4a", 0.4066, 0.2461, 0.5081], ["H", "4a", 0.0176, 0.1969, 0.6397], ["H", "4a", 0.0547, 0.4605, 0.8346], ["H", "4a", 0.0736, 0.3549, 0.2306], ["H", "4a", 0.0893, 0.2876, 0.4597], ["H", "4a", 0.1978, 0.1479, 0.3577], ["H", "4a", 0.238, 0.403, 0.5549], ["H", "4a", 0.2495, 0.0565, 0.0497], ["H", "4a", 0.3023, 0.3519, 0.1392], ["H", "4a", 0.3222, 0.4296, 0.8391], ["H", "4a", 0.3978, 0.1391, 0.2429]], "relaxed_in": "r²SCAN+rVV10", "starting_structure": "a measured one from the Crystallography Open Database"}, "ground_state": {"method": "r²SCAN+rVV10", "program": "dft", "energy_above_hull_meV_per_atom": 239, "magnetic_order": "antiferromagnetic"}, "notes_on_the_results": {"notes": ["The conduction band comes within 0.02 eV of its bottom at the zone-boundary point k = (0, 0, 0.5) too.", "Electrons, whose edge lies at the zone-boundary point k = (0.5, 0.5, −0.5): 1100 mₑ at 22° from c, 1900 at 4° from [101] and 2200 along b, with a harmonic mean of 1600. Their band comes within 0.02 eV of that edge at the zone-boundary point k = (0, 0, 0.5), where the gap counts as direct. Their density-of-states mass, with all bands and valleys, is 19.8 mₑ. At the edge's own wavevector, the next band of its spin lies 0.63 eV higher. Among the states within 0.1 eV of the edge, that vertical distance falls to about 0.59 eV.", "The valence band comes within 0.02 eV of its top at the zone-boundary point k = (0, 0, 0.5) too.", "Holes, whose edge lies at the zone-boundary point k = (0.5, 0.5, −0.5): 510 mₑ at 4° from a, 660 along b and 840 at 4° from the normal to the ab plane, with a harmonic mean of 640. Their band comes within 0.02 eV of that edge at the zone-boundary point k = (0, 0, 0.5), where the gap counts as direct. Their density-of-states mass, with all bands and valleys, is 25.5 mₑ. At the edge's own wavevector, the next band of its spin lies 0.03 eV lower. Among the states within 0.1 eV of the edge, that vertical distance falls to about 0.01 eV.", "HSE06 puts the conduction bottom at zone-boundary point k = (1, 0, −0.5), so the electrons' masses may differ from these.", "HSE06 puts the valence top at zone-boundary point k = (1, 0, −0.5), so the holes' masses may differ from these.", "The gap of these bands, 1.71 eV, is well under HSE06's, 4.09, but HSE06 can overstate the gaps of such compounds, so either may be the nearer."], "on_the_method": {"known_error": "We have no test on magnets or on bands as narrow as its electrons' and holes', whose masses depend strongly on the functional, and whose real carriers often hop as small polarons."}}, "run_times": {"this_property": ["r²SCAN+rVV10 single point with band energies, 5 runs (70 atoms, 48 k-points, spin-polarised): from 2.0 min (bands at 1 k-point) to 8.1 min (bands at 320 k-points) on 16 vCPUs (AMD EPYC), summing to 23 min.", "BoltzTraP2, band interpolation and Boltzmann transport (70 atoms, 8 bands, 38 irreducible k-points): 3 s on 4 vCPUs (AMD EPYC).", "Together these used 6.2 vCPU-hours."]}}